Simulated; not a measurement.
{"formula": "C15H10BrClO3", "space_group": "P-1", "property": "electric field gradients and quadrupole couplings", "method": {"name": "r²SCAN+rVV10", "program": "dft", "known_error": "In our tests on 74 crystals, 83 quadrupole couplings of various elements lay typically 10% from the measured ones, and within 25% four times in five, though small ones can be far off."}, "notes": ["The gradients are for atoms at rest. Vzz is the tensor's principal value of largest size. A coupling is the size of eQVzz/h, for the isotope's tabulated quadrupole moment Q (Stone, IAEA, INDC(NDS)-0833, 2021). A site's number counts its element's sites in the structure's order.", "Our tests had no ²H. Where water or a CH₃, NH₃ or NH₄ group turns, a measured coupling is an average, and can be far smaller.", "The remaining notes are on the crystal's structure and ground state.", "In a crystal of molecules, the gap in r²SCAN+rVV10 was typically 35 to 45% narrower than by G₀W₀ in our tests."], "caution": "Some of these results are doubtful; see the notes after them.", "structure": {"cell": {"a": 6.609, "b": 9.875, "c": 10.647, "alpha": 90.85, "beta": 107.23, "gamma": 92.78}, "sites": [["C", "2i", 0.0056, 0.4566, 0.1757], ["C", "2i", 0.021, 0.0787, 0.6854], ["C", "2i", 0.0468, 0.7629, 1.001], ["C", "2i", 0.082, 0.2576, 0.4978], ["C", "2i", 0.0927, 0.7359, 0.4551], ["C", "2i", 0.1258, 0.8244, 0.3621], ["C", "2i", 0.1461, 0.2638, 0.0966], ["C", "2i", 0.1734, 0.374, 0.1847], ["C", "2i", 0.1868, 0.568, 0.9216], ["C", "2i", 0.1982, 0.0702, 0.64], ["C", "2i", 0.2088, 0.677, 0.0093], ["C", "2i", 0.2263, 0.1598, 0.5452], ["C", "2i", 0.3146, 0.1679, 0.1044], ["C", "2i", 0.3308, 0.8745, 0.7941], ["C", "2i", 0.3607, 0.9702, 0.6898], ["H", "2i", -0.0061, 0.0096, 0.7578], ["H", "2i", 0.0242, 0.5421, 0.2441], ["H", "2i", 0.0675, 0.8509, 0.066], ["H", "2i", 0.103, 0.3279, 0.425], ["H", "2i", 0.1817, 0.8136, 0.7581], ["H", "2i", 0.265, 0.8194, 0.329], ["H", "2i", 0.3165, 0.503, 0.9286], ["H", "2i", 0.3241, 0.3936, 0.2597], ["H", "2i", 0.3613, 0.1503, 0.5082], ["H", "2i", 0.3313, 0.9327, 0.8825], ["O", "2i", 0.284, 0.0566, 0.0505], ["O", "2i", 0.4838, 0.0355, 0.3485], ["O", "2i", 0.4939, 0.7808, 0.8229], ["Br", "2i", 0.4691, 0.711, 0.1446], ["Cl", "2i", 0.2757, 0.6142, 0.5157]], "relaxed_in": "r²SCAN+rVV10", "starting_structure": "a measured one from the Crystallography Open Database"}, "values": {"sites": {"C1": {"Vzz_1e21_V_per_m2": 2.99, "asymmetry": 0.07}, "C2": {"Vzz_1e21_V_per_m2": 3.29, "asymmetry": 0.04}, "C3": {"Vzz_1e21_V_per_m2": 3.03, "asymmetry": 0.24}, "C4": {"Vzz_1e21_V_per_m2": 2.54, "asymmetry": 0.32}, "C5": {"Vzz_1e21_V_per_m2": -3.84, "asymmetry": 0.51}, "C6": {"Vzz_1e21_V_per_m2": 2.7, "asymmetry": 0.3}, "C7": {"Vzz_1e21_V_per_m2": 2.16, "asymmetry": 0.64}, "C8": {"Vzz_1e21_V_per_m2": 3.19, "asymmetry": 0.11}, "C9": {"Vzz_1e21_V_per_m2": 2.99, "asymmetry": 0.22}, "C10": {"Vzz_1e21_V_per_m2": 2.19, "asymmetry": 0.42}, "C11": {"Vzz_1e21_V_per_m2": -3.46, "asymmetry": 0.64}, "C12": {"Vzz_1e21_V_per_m2": 3.69, "asymmetry": 0.16}, "C13": {"Vzz_1e21_V_per_m2": -3.41, "asymmetry": 0.92}, "C14": {"Vzz_1e21_V_per_m2": 4.47, "asymmetry": 0.19}, "C15": {"Vzz_1e21_V_per_m2": 4.83, "asymmetry": 0.1}, "H1": {"Vzz_1e21_V_per_m2": 2.84, "asymmetry": 0.07, "isotope": "2H", "quadrupole_coupling_size_MHz": 0.196, "highest_NQR_line_MHz": 0.151}, "H2": {"Vzz_1e21_V_per_m2": 2.87, "asymmetry": 0.06, "isotope": "2H", "quadrupole_coupling_size_MHz": 0.199, "highest_NQR_line_MHz": 0.152}, "H3": {"Vzz_1e21_V_per_m2": 2.87, "asymmetry": 0.06, "isotope": "2H", "quadrupole_coupling_size_MHz": 0.198, "highest_NQR_line_MHz": 0.152}, "H4": {"Vzz_1e21_V_per_m2": 2.87, "asymmetry": 0.07, "isotope": "2H", "quadrupole_coupling_size_MHz": 0.199, "highest_NQR_line_MHz": 0.152}, "H5": {"Vzz_1e21_V_per_m2": 2.71, "asymmetry": 0.1, "isotope": "2H", "quadrupole_coupling_size_MHz": 0.187, "highest_NQR_line_MHz": 0.145}, "H6": {"Vzz_1e21_V_per_m2": 2.85, "asymmetry": 0.08, "isotope": "2H", "quadrupole_coupling_size_MHz": 0.197, "highest_NQR_line_MHz": 0.152}, "H7": {"Vzz_1e21_V_per_m2": 2.86, "asymmetry": 0.07, "isotope": "2H", "quadrupole_coupling_size_MHz": 0.198, "highest_NQR_line_MHz": 0.152}, "H8": {"Vzz_1e21_V_per_m2": 2.87, "asymmetry": 0.05, "isotope": "2H", "quadrupole_coupling_size_MHz": 0.198, "highest_NQR_line_MHz": 0.151}, "H9": {"Vzz_1e21_V_per_m2": 2.78, "asymmetry": 0.04, "isotope": "2H", "quadrupole_coupling_size_MHz": 0.192, "highest_NQR_line_MHz": 0.146}, "H10": {"Vzz_1e21_V_per_m2": 2.51, "asymmetry": 0.1, "isotope": "2H", "quadrupole_coupling_size_MHz": 0.174, "highest_NQR_line_MHz": 0.135}, "O1": {"Vzz_1e21_V_per_m2": -14.6, "asymmetry": 0.05, "isotope": "17O", "quadrupole_coupling_size_MHz": 9.03, "highest_NQR_line_MHz": 2.71}, "O2": {"Vzz_1e21_V_per_m2": -17.8, "asymmetry": 0.3, "isotope": "17O", "quadrupole_coupling_size_MHz": 11.0, "highest_NQR_line_MHz": 3.26}, "O3": {"Vzz_1e21_V_per_m2": 16.0, "asymmetry": 0.46, "isotope": "17O", "quadrupole_coupling_size_MHz": 9.91, "highest_NQR_line_MHz": 2.86}, "Br": {"Vzz_1e21_V_per_m2": 73.4, "asymmetry": 0.09, "isotope": "79Br", "quadrupole_coupling_size_MHz": 548, "highest_NQR_line_MHz": 274}, "Cl": {"Vzz_1e21_V_per_m2": 34.6, "asymmetry": 0.15, "Vzz_axis": "towards a neighbouring C", "isotope": "35Cl", "quadrupole_coupling_size_MHz": 68.3, "highest_NQR_line_MHz": 34.3}}}, "ground_state": {"method": "r²SCAN+rVV10", "program": "dft", "energy_above_hull_meV_per_atom": 251, "magnetic_order": "none"}, "notes_on_the_results": {"notes": ["By Löwdin's projections, Cl's p orbital along the axis of Vzz holds 1.28 electrons, and the two across it 1.93 each on average. These counts move charge from anions to cations, so they compare only between sites with like neighbours, and to about 0.03 electron. In our tests such counts followed large changes of a gradient, but not always those of about 10%.", "Where the asymmetry is near 1, Vzz's sign and axis say little."]}, "run_times": {"this_property": ["r²SCAN+rVV10 single point with electric field gradients (60 atoms, 60 k-points): 41 s on 16 vCPUs (Intel Xeon).", "r²SCAN+rVV10 single point (60 atoms, 60 k-points): 47 s on 16 vCPUs (Intel Xeon).", "Together these used 23 vCPU-minutes."]}}